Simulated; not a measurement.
{"formula": "Sr2CuO2Br2", "space_group": "I4/mmm", "property": "electric field gradients and quadrupole couplings", "method": {"name": "r²SCAN+U+rVV10 (U = 3 eV on Cu)", "program": "dft", "known_error": "In our tests on 74 crystals, none a known magnet or with a U, 83 quadrupole couplings lay typically 10% from the measured ones, but small ones can be far off, and in four salts with nearly degenerate d orbitals Fe's Mössbauer splittings were mostly 1.6 to 3 times too large."}, "notes": ["The gradients are for atoms at rest. Vzz is the tensor's principal value of largest size. A coupling is the size of eQVzz/h, for the isotope's tabulated quadrupole moment Q (Stone, IAEA, INDC(NDS)-0833, 2021).", "The gradients are those of the magnetic state, whose order, uneven filling of the orbitals or slight distortion can give a site a gradient or an asymmetry that the structure's symmetry forbids. Where it makes a site's atoms differ, the largest is given. An NQR line leaves out the hyperfine field of that order, which would split it.", "The remaining notes are on the crystal's structure and ground state.", "In our tests on ten oxides and oxychlorides of divalent Cu, the gap in r²SCAN with a U missed measured ones by 0.4 eV on average, and was from 1.0 too narrow to 0.4 too wide.", "r²SCAN+U+rVV10 can choose the wrong magnetic order, or give one to a crystal that really has none."], "caution": "The crystal's structure or ground state is in some doubt; see the notes after the results.", "values": {"sites": {"Sr": {"Vzz_1e21_V_per_m2": 0.95, "asymmetry": 0.0, "isotope": "87Sr", "quadrupole_coupling_size_MHz": 7.02, "highest_NQR_line_MHz": 1.17}, "Cu": {"Vzz_1e21_V_per_m2": -10.0, "asymmetry": 0.0, "Vzz_axis": "along c", "isotope": "63Cu", "quadrupole_coupling_size_MHz": 53.4, "highest_NQR_line_MHz": 26.7}, "O": {"Vzz_1e21_V_per_m2": 10.6, "asymmetry": 0.3, "isotope": "17O", "quadrupole_coupling_size_MHz": 6.58, "highest_NQR_line_MHz": 1.94}, "Br": {"Vzz_1e21_V_per_m2": 1.12, "asymmetry": 0.0, "isotope": "79Br", "quadrupole_coupling_size_MHz": 8.38, "highest_NQR_line_MHz": 4.19}}}, "structure": {"cell": {"a": 3.983, "c": 17.118}, "sites": [["Sr", "4e", 0, 0, 0.4031], ["Cu", "2a", 0, 0, 0], ["O", "4c", 0, 0.5, 0], ["Br", "4e", 0, 0, 0.1778]], "relaxed_in": "r²SCAN+U+rVV10 (U = 3 eV on Cu)", "starting_structure": "a calculated one from the Materials Project"}, "ground_state": {"method": "r²SCAN+U+rVV10", "program": "dft", "energy_above_hull_meV_per_atom": 0, "magnetic_order": "antiferromagnetic"}, "notes_on_the_results": {"notes": ["By Löwdin's projections, Cu's d orbitals hold 9.35 electrons, and dxy + dx²−y² − (dxz + dyz)/2 − dz² is −0.56, with z along the axis of Vzz. These counts move charge from anions to cations, so they compare only between sites with like neighbours, and to about 0.03 electron. A positive imbalance makes Vzz more positive, but uneven p orbitals, which aren't counted, often outweigh it.", "The remaining notes are on the crystal's structure and ground state.", "The electrons with a U may settle in several states, and this is the lowest that a search found in this cell."]}, "run_times": {"this_property": ["r²SCAN+U+rVV10 single point with electric field gradients (14 atoms, 160 k-points, spin-polarised): 54 s on 16 vCPUs (AMD EPYC).", "r²SCAN+U+rVV10 single point (14 atoms, 160 k-points, spin-polarised): 81 s on 16 vCPUs (AMD EPYC).", "Together these used 36 vCPU-minutes."]}}